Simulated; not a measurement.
{"formula": "AgHg2BS4", "space_group": "Pmn2_1", "property": "point defect", "of": {"defect": "Be on B's site"}, "method": {"name": "HSE06 supercell at one k-point, with the atoms held where r²SCAN left them after a search in PBEsol, and corrected for its size", "program": "VASP 6.6.1, with our DFT code for the band gap and the permittivities, and pydefect 0.10.1 for the correction"}, "notes": ["Charges from +3 to −1 were calculated, in a supercell of 64 atoms whose images lie 12.1 Å apart. There, at one mean-value k-point, away from Γ, VASP relaxed 15 defect structures with PBEsol, and then, with r²SCAN, the best at each charge that the defect held. A relaxation stops, often at its first step in the second functional, once it is predicted to gain under 4 meV more in the first or 8 meV in the second, and that gain is counted. One that runs out of steps may have up to 50 meV left. The size correction (after Kumagai and Oba) uses a static permittivity of 14 to 23 by axis.", "This Be has no valence electron left to give once the defect's charge is −1, so at +1 the further holes are on the host's atoms. Only the nearest neighbours are listed, so longer bonds may be left out.", "The remaining notes are on the crystal's structure and ground state.", "r²SCAN puts Cu's and Ag's filled d levels too high, so such a compound's gap is typically 0.6 to 1.1 eV too narrow, and can close."], "values": {"host_band_gap_eV": 1.64, "stable_charges": [1, -1], "transition_levels": [{"charges": "+1/-1", "above_valence_band_eV": 0.44, "below_conduction_band_eV": 1.2}]}, "structure": {"cell": {"a": 7.796, "b": 6.621, "c": 6.456}, "sites": [["Ag", "2a", 0, 0.148, 0], ["Hg", "4b", 0.2432, 0.2992, 0.4694], ["B", "2a", 0, 0.8108, 0.4944], ["S", "2a", 0, 0.0816, 0.6084], ["S", "2a", 0, 0.8099, 0.1947], ["S", "4b", 0.2088, 0.6784, 0.5848]], "relaxed_in": "r²SCAN", "starting_structure": "a calculated one from the Alexandria database"}, "ground_state": {"method": "r²SCAN", "program": "our DFT code", "energy_above_hull_meV_per_atom": 29, "magnetic_order": "none"}, "notes_on_the_results": {"notes": ["VASP then ran HSE06 on three of the defect's structures and on the perfect cell, with the atoms held. Those are the states that were stable in r²SCAN or might become so, and the hybrid hasn't tested any other charge. The valence-band top is the perfect cell's highest level, moved by r²SCAN's step from its k-point to the true top, and the gap of 1.6 eV is HSE06's by our DFT code. These values leave out spin–orbit coupling, which narrows the ground state's gap by 0.02 eV.", "As the Fermi level rises through the gap, the defect's charge goes from +1 to −1. (+1/−1) lies 0.44 eV above the valence-band top and 1.20 eV below the conduction-band bottom. It takes more than one electron at once (negative U), and there the charge 0 lies 0.41 eV higher by a hydrogen-like estimate.", "Counting from the valence-band top, the study from r²SCAN's energies, in the same gap, has (+1/−1) at 0.40 eV.", "At a charge of −1, it has 4 S at 2.09 Å, where B had 4 S at 1.94 Å. At a charge of +1, it has 4 S at 2.00 to 2.13 Å, where B had 4 S at 1.94 Å, and lies 0.3 Å off the site, and 2 S atoms have moved 0.6 to 0.7 Å off their sites, and two S have formed a bond of 2.10 Å."], "on_the_method": {"known_error": "Only two deep acceptors' levels were checked, which were 0.06 and 0.13 eV deeper than measured."}}, "run_times": {"this_property": ["Our DFT code, r²SCAN single point (16 atoms, 36 k-points): 16 s on 4 vCPUs (Intel Xeon 6975P-C).", "Our DFT code, HSE06 single point with band energies (16 atoms, 54 k-points, bands at 2 k-points): 3.2 min on 16 vCPUs (AMD EPYC).", "Our DFT code, r²SCAN single point with band energies (16 atoms, 64 k-points, bands at 4 k-points): 21 s on 4 vCPUs (AMD EPYC).", "Our DFT code, r²SCAN DFPT Γ-point phonons, permittivity and Born charges with their ground state (16 atoms, 72 k-points, 294-point k-mesh for the density and further k-points of its own for the field's response): 2.9 min on 16 vCPUs (AMD EPYC).", "Our DFT code, r²SCAN DFPT Γ-point phonons with their ground state (16 atoms, 256 k-points): 3.3 min on 16 vCPUs (AMD EPYC).", "pydefect, finite-size charge corrections, 19 runs: 2 to 3 s each on 4 vCPUs (AMD EPYC), summing to 54 s.", "Its runs, timed or not, include those on the perfect crystal, and the semilocal search for the defect's structures."]}}